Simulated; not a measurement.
{"formula": "Y3AlS6", "space_group": "Cmc2_1", "property": "refractive index and optical absorption", "method": {"name": "r²SCAN by independent particles, moved to HSE06's gap, without excitons, local fields, phonons or spin–orbit coupling", "program": "dft", "known_error": "In our tests on 54 crystals with direct gaps over 1.2 eV, it missed the refractive index measured below the gap by 3% on average, while Abbe numbers were about a quarter too high, and absorption near the edge was often only half the measured."}, "notes": ["The onsets share the error of HSE06's gap. In our tests on 150 semiconductors to which it gave 1 to 4 eV, HSE06 missed the measured gap by 0.3 eV on average, and was up to about 1 eV too narrow in ionic ones.", "Coordinates of k are in the reciprocal axes of the conventional cell.", "The remaining notes are on the crystal's structure and ground state.", "The gap in r²SCAN is typically 20 to 30% too narrow, by our tests."], "structure": {"cell": {"a": 10.691, "b": 13.279, "c": 6.44}, "sites": [["Y", "4a", 0, 0.0988, 0], ["Y", "8b", 0.1846, 0.3997, 0.0864], ["Al", "4a", 0, 0.2995, 0.6271], ["S", "4a", 0, 0.2837, 0.2795], ["S", "4a", 0, 0.4575, 0.7654], ["S", "8b", 0.1627, 0.0296, 0.2924], ["S", "8b", 0.1635, 0.2333, 0.7988]], "relaxed_in": "r²SCAN", "starting_structure": "a calculated one from the Alexandria database"}, "values": {"refractive_index_at_long_wavelengths": 2.36, "electronic_permittivity": 5.58, "refractive_index_at_589_nm": 2.48, "refractive_index_at_589_nm_by_polarisation": {"along a": 2.5, "along b": 2.44, "along c": 2.48}, "birefringence_at_long_wavelengths": 0.045, "birefringence_at_589_nm": 0.056, "abbe_number": 16, "onset_of_direct_absorption_at_1_per_μm_eV": 3.42, "onset_above_band_gap_eV": 0.2, "onset_of_direct_absorption_at_10_per_μm_eV": 3.78, "direct_absorption_at_589_nm_per_μm": 0, "efficiency_of_an_ideal_solar_cell_0.5_μm_thick_by_direct_absorption_percent": 1.8}, "ground_state": {"method": "r²SCAN", "program": "dft", "energy_above_hull_meV_per_atom": 0, "magnetic_order": "none"}, "notes_on_the_results": {"notes": ["Every transition is moved up by 0.58 eV, which makes the least direct gap 3.22 eV, as in HSE06. That is also its band gap.", "The transition across r²SCAN's least direct gap, at the zone-boundary point k = (0, 1, 0), is weak: its Kane energy 2|p|²/m is 0.10 eV, as a mean over polarisations (0.00 along a, 0.00 along b and 0.30 along c). The first transition at that point whose mean Kane energy is 1 eV or more lies 0.48 eV higher.", "Some polarisation reaches 1 per μm at 3.38 eV, and at 3.58 eV all of them do, a spread of 0.21 eV. By axis, it is first reached at 3.38 eV along a, 3.58 eV along b and 3.39 eV along c.", "Up to 10 eV, the mean ε₂, smoothed, has a peak of 11 at 6.4 eV."]}, "run_times": {"this_property": ["HSE06 single point with band energies (20 atoms, 36 k-points, bands at 6 k-points): 59 s on 32 vCPUs (AMD EPYC).", "r²SCAN single point with independent-particle optics, 2 runs (20 atoms, 48 k-points): 37 s (1 k-point for the optics, 69 empty bands) and 12 min (115 empty bands) on 4 vCPUs (AMD EPYC).", "Together these used 81 vCPU-minutes."]}}